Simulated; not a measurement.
{"material": "perovskite BaZrO₃ with 1 La for Ba and 1 Li for Ba in 8 formula units, in the lowest arrangement found, stress-free", "wanted": "its permittivity, soft modes and gap, as a capacitor's dielectric", "series": ["perovskite BaMO₃ with 1 La for Ba and 1 Li for Ba in 8 formula units, in the lowest arrangement found, stress-free: M changes", "perovskite BaZrO₃ with 1 La for Ba in 8 formula units, made neutral, in the lowest arrangement found, stress-free: what makes it neutral changes", "perovskite BaZrO₃ with 1 M for Ba and 1 Li for Ba in 8 formula units, in the lowest arrangement found, stress-free: M changes", "perovskite BaZrO₃ with 1 La for Ba and 1 M for Ba in 8 formula units, in the lowest arrangement found, stress-free: M changes", "perovskite AZrO₃ with 1 La for A and 1 Li for A in 8 formula units, in the lowest arrangement found, stress-free: A changes"], "method": "Plane-wave PAW DFT in VASP 6.6.1 (a patched build, r10), at 0 K and without spin, in a neutral periodic cell, Ba₆LaLiZr₈O₂₄. It has a cutoff of 600 eV, mostly the GW potentials, a correction for Pulay stress, and 8 k-points, moved a quarter of a step off Γ. The learned potential PET-MAD relaxed all 3 distinct arrangements of the added and missing atoms. It then searched for distortions from 40 shaken starts, and PBEsol relaxed its lowest 3 minima and went on from the lowest. Each functional relaxed the atoms and the lattice itself, and went on downhill wherever a vibration at Γ was unstable, alone or with a strain, whose stiffness was taken from the learned potential. So only distortions with this cell's period were tried. Force constants are by central differences: along all 117 directions in PBEsol, and along the soft and polar ones (21 in r²SCAN+rVV10 and 21 in the LDA) in the others, with PBEsol's between the rest. Optical permittivities and Born charges are by perturbation theory, which VASP doesn't have for meta-GGAs. So each permittivity that is labelled r²SCAN+rVV10 has that functional's structure and forces, but PBEsol's optical part and Born charges on that structure. For fields of 1 MV/cm, the atoms are relaxed at fixed strain under the field's forces on their zero-field Born charges, with the symmetry that the field leaves. Gaps are on a finer mesh through Γ. A hybrid's is for the r²SCAN+rVV10 structure, as PBEsol's gap there plus the hybrid's change from it on a coarse mesh. The dielectric-dependent hybrid is PBE0 with its share of exact exchange set to 1 over PBEsol's mean optical permittivity there.", "definitions": "Permittivities are relative and at fixed strain, for one domain with classical ions at 0 K, and have no part from moving walls, hopping defects or carriers. a, b and c are the conventional axes of the ideal perovskite structure, as this cell deforms them. Where it shears them, values along a, b and c are along the three perpendicular directions that lie nearest to them. A mean is a third of the trace. A numerical range is for every force constant being 0.1 eV/Å² stiffer or softer, and a permittivity is given as over a value where a direction that carries a dipole is too flat to resolve. The permittivity between two fields is the change in electric displacement over the change in field, each applied to the relaxed cell. An axis's soft mode is the lowest transverse vibration that gives at least a tenth of the ions' permittivity along it, or else the one that gives most. Where several give about a tenth, a slight change in the forces can change which that is. A negative frequency is an imaginary one. A polar distortion is one that allows a polarisation which the ions on their ideal sites wouldn't, and may be only a dopant's off-centring. Shifts are from the nearest ideal sites, less the anions' mean shift. Their polarisation has no part from the electrons, and includes that of the atoms that move around a dopant or vacancy, which isn't ferroelectricity. Space groups hold within 0.012 Å, and coordinations are Hoppe's effective ones. A cell's framework is the bonds of the cations on Zr's sites, up to 1.3 times each one's mean length. The cell counts as its phase while it keeps most of the ideal framework's bonds, gains few others, and keeps roughly its shape, so it may be tilted, distorted, or rebuilt around a dopant.", "known_errors": ["Against measurements, where the first method is judged by marks that were set beforehand. In these checks alone, a cell with any polar distortion counts as having a 1/ε of 0, since none of the measured crystals is ferroelectric.", "1/ε of zirconates, hafnates, scandates and like perovskites at room temperature, in r²SCAN+rVV10, PBEsol and the LDA: 22 values are off by a mean 10%, 13% and 11%, or with signs −2.5%, −8% and −2.3% (mark 20%). That passes.", "1/ε between undoped oxides or their axes, in r²SCAN+rVV10, PBEsol and the LDA: 20 changes are off by 23%, 24% and 26% of their mean size (mark 50%); the sign is right in 20, 20 and 20 of 20 (mark 80%). That passes. Scored again afterwards, with each polar cell's own permittivity: 20 changes are off by 24%, 26% and 26% of their mean size; the sign is right in 20, 19 and 20 of 20.", "1/ε with doping or alloying, in rutile, perovskites and MgO, where Al in rutile has only a sign, in r²SCAN+rVV10, PBEsol and the LDA: 7 changes are off by 132%, 122% and 136% of their mean size (mark 50%); the sign is right in 8, 5 and 7 of 10 (mark 80%). That misses. Scored again afterwards, with each polar cell's own permittivity: 7 changes are off by 62%, 72% and 63% of their mean size; the sign is right in 8, 6 and 7 of 10.", "The permittivity in a field has no check against measurements for such oxides.", "Undoped oxides' soft modes at room temperature, in r²SCAN+rVV10, PBEsol and the LDA: 11 values are off by a mean 17%, 27% and 15%, or with signs −14%, −27% and −9% (mark 15%). That misses.", "Undoped oxides' lattice constants at room temperature, in r²SCAN+rVV10, PBEsol and the LDA: 12 values are off by a mean 0.2%, 0.3% and 1.2%, or with signs −0.2%, −0.3% and −1.2% (mark 0.5%). That passes.", "Undoped oxides' optical permittivity, which for the first method is PBEsol's on its structure, in r²SCAN+rVV10, PBEsol and the LDA: 7 values are off by a mean 15%, 16% and 15%, or with signs 15%, 16% and 15% (mark 10%). That misses.", "Undoped oxides' gaps, mostly optical ones, in HSE06, the dielectric-dependent hybrid, r²SCAN+rVV10, PBEsol and the LDA: 18 values are off by a mean 8%, 6%, 29%, 42% and 40%, or with signs −2.6%, 3.0%, −29%, −42% and −40% (mark 10%); 11 changes are off by 38%, 20%, 38%, 48% and 43% of their mean size (mark 50%); the sign is right in 10, 11, 10, 9 and 10 of 11 (mark 80%). That passes.", "A ferroelectric cell's permittivity is that of one frozen domain. So a dopant or strain that makes it more polar can lower it here, and yet raise it at room temperature, by bringing the Curie point nearer. No such permittivity has a check against measurements.", "A finer k-mesh moved a soft mode's force constant by up to 0.1 eV/Å² in rutile, anatase and SrTiO₃, which is about 3% of a permittivity of 100, and 30% of one of 1,000. Equivalent axes can differ by as much. Four cases were repeated whole on finer meshes, which moved their gaps by under 1%.", "In the first 63 repeats in Quantum ESPRESSO, with other potentials, PBEsol's 1/ε differed by a median 3%. Soft crystals differed more: KTaO₃'s permittivity was about 330 here and 2,500 there, and BaO's 109 and 75.", "A doped cell is one arrangement, and not an average over them. So the arrangement, and the cell's shape, can decide the sign of a change, and of a trend with the share.", "The learned potential slightly favours polar forms. Of the first 135 cells that were searched again from another seed, two ended lower, by 1 and 4 meV per formula unit. "], "doubts": ["Some of these results are doubtful; see the notes after them."], "static_permittivity_along_a_b_c": {"r²SCAN+rVV10": [62.5, 44.5, 75.1], "PBEsol": [69.4, 50.6, 85.1], "LDA": [47.8, 43.6, 57.0]}, "mean_static_permittivity": {"r²SCAN+rVV10": 60.7, "PBEsol": 68.3, "LDA": 49.5}, "principal_static_permittivities": {"r²SCAN+rVV10": [41.4, 62.5, 78.3], "PBEsol": [45.4, 69.4, 90.3], "LDA": [39.7, 47.8, 61.0]}, "optical_permittivity_along_a_b_c": {"PBEsol on the r²SCAN+rVV10 structure": [4.9, 4.89, 4.86], "PBEsol": [4.9, 4.88, 4.88], "LDA": [4.88, 4.86, 4.89]}, "along c (the most polarisable axis in PBEsol)": {"static_permittivity's_numerical_range": {"r²SCAN+rVV10": [64.4, 97.7], "PBEsol": [71.8, 114], "LDA": [52.4, 64.0]}, "permittivity_between_fields_of_±1_MV_per_cm": {"r²SCAN+rVV10": 78.8, "PBEsol": 108, "LDA": 79.2}, "polarisation_gained_in_each_field_uC_per_cm2": {"r²SCAN+rVV10": [6.19, 7.6], "PBEsol": [7.98, 11.05], "LDA": [4.99, 8.85]}, "energy_stored_in_each_field_J_per_cm3": {"r²SCAN+rVV10": [3.04, 3.95], "PBEsol": [4.07, 4.81], "LDA": [2.53, 5.23]}}, "soft_mode_along_a_b_c_per_cm": {"r²SCAN+rVV10": [38, 123, 38], "PBEsol": [37, 37, 37], "LDA": [53, 50, 50]}, "its_share_of_the_ions'_permittivity": {"r²SCAN+rVV10": [0.48, 0.1, 0.55], "PBEsol": [0.47, 0.12, 0.57], "LDA": [0.28, 0.13, 0.38]}, "the_cell's_lowest_and_highest_optical_vibration_per_cm": {"PBEsol": [37, 786]}, "gap_eV": {"r²SCAN+rVV10": 3.91, "PBEsol": 3.39, "LDA": 3.42, "HSE06": 4.93, "dielectric-dependent hybrid": 5.27}, "dielectric-dependent_hybrid's_share_of_exact_exchange": 0.205, "space_group": {"r²SCAN+rVV10": "Pm, with a polar distortion", "PBEsol": "Pm, with a polar distortion", "LDA": "Pm, with a polar distortion"}, "a_b_c_A": {"r²SCAN+rVV10": [4.158, 4.16, 4.181], "PBEsol": [4.14, 4.141, 4.173], "LDA": [4.108, 4.109, 4.144]}, "angles_deg": {"r²SCAN+rVV10": [90.0, 90.0, 90.0], "PBEsol": [90.0, 90.0, 90.0], "LDA": [90.0, 90.0, 90.0]}, "volume_per_formula_unit_A3": {"r²SCAN+rVV10": 72.33, "PBEsol": 71.55, "LDA": 69.94}, "mean_polar_shift_of_Zr_along_a_b_c_A": {"r²SCAN+rVV10": [0.0, 0.016, -0.028], "PBEsol": [0.0, 0.019, -0.032], "LDA": [0.0, 0.02, -0.035]}, "polarisation_of_the_ions'_shifts_by_formal_charges_uC_per_cm2": {"r²SCAN+rVV10": 6.8, "PBEsol": 7.8, "LDA": 8.6}, "mean_angle_at_the_anions_that_join_octahedra_deg": {"r²SCAN+rVV10": 166.6, "PBEsol": 165.1, "LDA": 164.5}, "what_explains_them_in_r²SCAN+rVV10": {"by_element": {"Ba": {"mean_bond_A": 2.908, "shortest_bond_A": 2.693, "coordination": 11.0, "largest_shift_A": 0.11, "mean_PBEsol_born_charge_along_a_b_c_e": [2.66, 2.69, 2.77]}, "Li": {"mean_bond_A": 2.001, "shortest_bond_A": 1.964, "coordination": 2.9, "largest_shift_A": 1.14, "mean_PBEsol_born_charge_along_a_b_c_e": [1.18, 1.14, 1.02]}, "La": {"mean_bond_A": 2.691, "shortest_bond_A": 2.576, "coordination": 9.2, "largest_shift_A": 0.11, "mean_PBEsol_born_charge_along_a_b_c_e": [4.27, 4.23, 3.9]}, "Zr": {"mean_bond_A": 2.1, "shortest_bond_A": 2.062, "coordination": 6.0, "largest_shift_A": 0.06, "mean_PBEsol_born_charge_along_a_b_c_e": [6.11, 6.05, 5.86]}, "O": {"largest_shift_A": 0.39, "mean_PBEsol_born_charge_along_a_b_c_e": [-2.93, -2.91, -2.85]}}, "framework's_bonds": {"ideal": 48, "lost": 0, "new": 0}, "valence_edge": {"over_the_mean_potential_at_the_oxygen_cores_eV": 121.72, "elements'_shares": {"O": 0.98}}, "conduction_edge": {"over_the_mean_potential_at_the_oxygen_cores_eV": 125.63, "elements'_shares": {"Zr": 0.85, "O": 0.07, "Ba": 0.05}}}, "changes": {"from": "perovskite BaZrO₃, stress-free", "1000 over the mean static permittivity": {"r²SCAN+rVV10": -4.1, "PBEsol": -3.4, "LDA": -0.3, "methods_agree_on_the_sign": "too close to tell"}, "the permittivity between fields of ±1 MV/cm along the most polarisable axis": {"r²SCAN+rVV10": 30.4, "PBEsol": 51.8, "LDA": 29.4, "methods_agree_on_the_sign": "yes"}, "the gap, in eV": {"r²SCAN+rVV10": 0.17, "PBEsol": 0.14, "LDA": 0.14, "HSE06": 0.18, "dielectric-dependent hybrid": 0.2, "methods_agree_on_the_sign": "yes"}}, "r²SCAN+rVV10_structure": {"cell_A": [[8.316, 0.0, 0.0], [0.0, 8.321, 0.0], [0.0, 0.0, 8.363]], "fractional_positions": {"Ba": "0.0000 0.0000 0.0071; 0.0000 0.9997 0.4995; 0.0000 0.4994 0.4912; 0.5000 0.0021 0.4998; 0.5000 0.5000 0.9990; 0.5000 0.4983 0.4969", "Li": "0.0000 0.5326 0.8726", "La": "0.5000 0.0021 0.0174", "Zr": "0.2479 0.2516 0.2484; 0.2491 0.2512 0.7548; 0.2485 0.7480 0.2480; 0.2525 0.7508 0.7534; 0.7521 0.2516 0.2484; 0.7509 0.2512 0.7548; 0.7515 0.7480 0.2480; 0.7475 0.7508 0.7534", "O": "0.2770 0.2184 0.0026; 0.0000 0.2584 0.2510; 0.2336 0.9993 0.2612; 0.2481 0.2579 0.5032; 0.0000 0.2164 0.7558; 0.2841 0.9990 0.7488; 0.2856 0.7791 0.0027; 0.0000 0.7387 0.2412; 0.2803 0.4994 0.2489; 0.2393 0.7417 0.5037; 0.0000 0.7678 0.7731; 0.2121 0.4997 0.7747; 0.7230 0.2184 0.0026; 0.5000 0.2146 0.2502; 0.7664 0.9993 0.2612; 0.7519 0.2579 0.5032; 0.5000 0.2833 0.7461; 0.7159 0.9990 0.7488; 0.7144 0.7791 0.0027; 0.5000 0.7823 0.2595; 0.7197 0.4994 0.2489; 0.7607 0.7417 0.5037; 0.5000 0.7118 0.7389; 0.7879 0.4997 0.7747"}}, "notes_on_the_results": {"doubts": ["In r²SCAN+rVV10 and PBEsol a vibration that carries a dipole is so soft that the static permittivity along c (the most polarisable axis in PBEsol) is uncertain by more than 20%.", "In PBEsol a field of 1 MV/cm seems to switch the cell to another polarisation or form, which may even lie slightly lower, so the permittivity between the fields includes that jump, and may not be reversible.", "In the LDA a field of 1 MV/cm polarises it over 50% more than its static permittivity would, so it's probably driven into or near another form, and may not come back.", "In r²SCAN+rVV10, PBEsol and the LDA the cell is polar, so its permittivity may be a frozen ferroelectric's, and far from that at room temperature."]}, "run_times": ["a search with the learned potential PET-MAD (40 atoms): 260 s on 16 vCPUs (AMD EPYC).", "PBEsol relaxation in VASP, 4 runs (40 atoms): 377 to 785 s each on 32 vCPUs (AMD EPYC, Intel Xeon).", "PBEsol forces on displaced atoms in VASP, 8 runs (40 atoms): 1,359 to 2,623 s each on 32 vCPUs (AMD EPYC, Intel Xeon).", "r²SCAN+rVV10 relaxation in VASP, 2 runs (40 atoms): 1,523 to 1,973 s each on 32 vCPUs (AMD EPYC).", "PBEsol permittivity and Born charges by perturbation theory in VASP, 2 runs (40 atoms): 1,657 to 1,676 s each on 32 vCPUs (AMD EPYC).", "r²SCAN+rVV10 forces on displaced atoms in VASP, 6 runs (40 atoms): 868 to 1,706 s each on 32 vCPUs (AMD EPYC).", "r²SCAN+rVV10 relaxation under constant forces in VASP, 4 runs (40 atoms): 1,207 to 2,080 s each on 32 vCPUs (AMD EPYC).", "r²SCAN+rVV10 levels on a fine mesh in VASP (40 atoms): 1,083 s on 32 vCPUs (AMD EPYC).", "PBEsol relaxation under constant forces in VASP, 2 runs (40 atoms): 696 to 825 s each on 32 vCPUs (AMD EPYC, Intel Xeon).", "PBEsol levels on a fine mesh in VASP, 2 runs (40 atoms): 588 to 839 s each on 32 vCPUs (AMD EPYC).", "LDA relaxation in VASP (40 atoms): 750 s on 32 vCPUs (AMD EPYC).", "LDA forces on displaced atoms in VASP, 3 runs (40 atoms): 311 to 1,849 s each on 32 vCPUs (AMD EPYC).", "LDA permittivity and Born charges by perturbation theory in VASP (40 atoms): 3,595 s on 32 vCPUs (AMD EPYC).", "LDA relaxation under constant forces in VASP, 3 runs (40 atoms): 318 to 1,223 s each on 32 vCPUs (AMD EPYC, Intel Xeon).", "LDA levels on a fine mesh in VASP (40 atoms): 711 s on 32 vCPUs (AMD EPYC).", "HSE06 single point in VASP (40 atoms): 546 s on 32 vCPUs (AMD EPYC).", "dielectric-dependent hybrid single point in VASP (40 atoms): 859 s on 32 vCPUs (AMD EPYC)."]}